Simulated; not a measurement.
{"formula": "YbB2", "space_group": "P6/mmm", "property": "optical response and colour of a metal", "method": {"name": "r²SCAN", "program": "dft", "known_error": "In our tests on 21 metals, its reflectance near 633 nm missed the measured one by 4 percentage points in the median, but by 19 to 28 in copper, TiN and AuAl₂, and in an earlier test by 38 in VN."}, "notes": ["The spectrum is that of independent particles, without local fields or spin–orbit coupling. The free electrons' damping isn't calculated, but taken as 0.1 eV. The transitions between bands are smeared by 0.1 eV, and their lifetimes, which would smooth peaks and dips, are left out.", "A reflectance is a flat surface's at normal incidence, and the colour is that of its mirror reflection in daylight. They and ε are means over polarisations. The film is free-standing and has that mean ε, and the sunlight is AM1.5G. The sphere is far smaller than the wavelength, and a value for a range is a mean over photon energy. The dip is the lowest clear local minimum from 390 to 750 nm, and its place is only rough.", "These are the figures of the magnetic order that is given, and can change much with that order. The plasma energy and colour can be far off if the moments are false. Correlation, which makes the electrons of a narrow f band heavier, is left out, so the real plasma energies are probably lower. r²SCAN misplaces the f levels of Yb, so the transitions from or to them are unreliable.", "The lowest plasmon is taken as the first energy at which ε₁ rises through zero with an ε₂ under 2, or under 5 if that zero is sharp. The strongest peak of energy loss can lie far higher. Over 8 eV ε₁ often grazes zero, so the plasmon can be many eV wide, and another zero could have counted. Its energy hasn't been tested against measurement.", "The remaining notes are on the crystal's structure and ground state.", "r²SCAN binds trivalent Yb too weakly, by about 0.6 eV for each Yb atom beyond its usual error, and divalent YbCl₂ by 0.4, in our tests against measurement. It also puts Yb's filled 4f levels too high, which narrows the gap of a compound of divalent Yb or closes it."], "caution": "The crystal's structure or ground state is in some doubt; see the notes after the results.", "values": {"unscreened_plasma_energy_of_free_electrons_eV": 3.27, "least_unscreened_plasma_energy_over_polarisations_eV": 3.1, "polarisation_of_plasmon_and_onset": "across c", "lowest_plasmon_eV": 18.84, "interband_onset_eV": null, "reflectance_percent": {"450 nm": 42, "550 nm": 41, "633 nm": 47, "650 nm": 50}, "permittivity_at_633_nm": {"ε1": -2.3, "ε2": 8.3}, "dip_in_reflectance": {"wavelength_nm": 580, "reflectance_percent": 40}, "interband_ε2": {"0.5 eV": 49, "0.75 eV": 35, "1 eV": 27, "1.25 eV": 19, "1.5 eV": 15, "2 eV": 8.0, "3 eV": 5.2, "5 eV": 5.1}, "plasmonic_quality_−ε1/ε2_at_633_nm": 0.27, "colour_CIELAB": {"L*": 71, "a*": 1, "b*": 1, "C*": 1}, "sunlight_absorbed_by_an_opaque_piece_percent": 46, "daylight_through_a_10_nm_film_percent": 44, "width_of_hyperbolic_range_eV": 0.0, "absorption_of_a_small_sphere_in_water_um2_per_um3": {"400 to 700 nm": 30, "700 to 1350 nm": 8.4}, "mean_interband_ε2_from_800_to_2500_nm": 28}, "structure": {"cell": {"a": 3.237, "c": 3.822}, "sites": [["Yb", "1a", 0, 0, 0], ["B", "2d", "1/3", "2/3", 0.5]], "relaxed_in": "r²SCAN", "starting_structure": "a measured one from the Crystallography Open Database"}, "ground_state": {"method": "r²SCAN", "program": "dft", "energy_above_hull_meV_per_atom": 16, "magnetic_order": "antiferromagnetic", "kind_of_order_is_decided_in_this_method": false}, "notes_on_the_results": {"notes": ["The free electrons' plasma energy is 3.27 eV (3.3 across c and 3.2 along c). The plasmon is given for light polarised across c, where the crystal conducts best. That polarisation's ε₁ first rises through zero at 3.26 eV, but with an ε₂ of 3.3 that is too damped to count as a plasmon. With such a loss a zero counts only if its width is under a fifth of its energy, and this one's width is 1.15 eV. The lowest zero that is sharp, or has little loss, is the plasmon at 18.84 eV.", "For light polarised across c, the ε₂ of the transitions between bands is already over 1 at 0.3 eV, the lowest energy that is looked at, so no onset is given. A clear window, in which it stays under 1 just above the plasmon, is looked for only where the plasmon lies under 5 eV.", "At 633 nm, by axis, ε is −4.3 + 8.1i across c and 1.7 + 8.6i along c. Depending on the polarisation, it reflects 53% across c and 36% along c, a contrast of 17 points.", "Between 0.5 and 5 eV, a small sphere of it in water absorbs with its most prominent peak at 3.04 eV, where its cross-section for each volume is 50 μm² per μm³ and ε is −1.3 + 4.1i for the polarisation that absorbs most. The sphere's plasmon needs ε₁ near −3.5 and a small ε₂.", "From 1.69 eV to 3.25 eV, ε₁ is negative for one polarisation and positive for another. But to count as hyperbolic it has to be larger in size than ε₂ in both, and no such range is 0.05 eV wide. Within that stretch it comes nearest at 2.76 eV, where ε is −2.9 + 6.0i across c and 3.1 + 7.1i along c.", "The remaining notes are on the crystal's structure and ground state.", "The magnetic order is undecided, since the lowest states are too close to rank with confidence. DFT often gives a metal weak moments that the real one lacks, so this one's may not be real.", "Spin–orbit coupling takes the ground state's density of states at the Fermi level from 1.57 to 2.02 per eV per atom. So large a change may come from a sharp peak, and is then unreliable.", "Spin–orbit coupling takes the ground state's largest spin moment from 0.38 to 0.20 μB."]}, "run_times": {"this_property": ["r²SCAN single point with independent-particle optics (6 atoms, 3,672 k-points, 34 empty bands, spin-polarised): 13 min on 16 vCPUs (AMD EPYC)."]}}